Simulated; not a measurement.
{"formula": "C10H16N8O3", "space_group": "I4_1", "property": "band gap", "method": {"name": "HSE06, without phonons or spin–orbit coupling, but for the values that name the coupling", "program": "dft", "known_error": "In our tests on crystals of molecules or rare-gas atoms, HSE06's gap was 2 to 4.6 eV narrower than our G₀W₀'s and 3.8 narrower than one measured band gap, though 0.3 above one edge of absorption."}, "notes": ["HSE06's band edges were sought on its k-mesh, at points where the ground state's bands lie at or near their edges, and where its own levels pointed to a narrower gap. So a place that symmetry doesn't fix is usually taken from those bands, and is only rough.", "Coordinates of k are in the reciprocal axes of the conventional cell."], "values": {"band_gap_eV": 4.16, "gap_type": "indirect", "valence_top_at": "zone-boundary point k = (0, 0, 1)", "conduction_bottom_at": "Γ", "least_direct_gap_eV": 4.22, "least_direct_gap_at": "near k = (0, 0, 0.56)", "band_gap_with_spin_orbit_eV": 4.16}, "structure": {"cell": {"a": 9.565, "c": 13.747}, "sites": [["C", "8b", 0.002, 0.2151, -0.0064], ["C", "8b", 0.0286, 0.0696, 0.7437], ["C", "8b", 0.051, 0.2928, 0.7533], ["C", "8b", 0.0614, 0.804, 0.0945], ["C", "8b", 0.1837, 0.2401, 0.75], ["H", "8b", 0.0061, 0.9197, 0.3609], ["H", "8b", 0.0196, 0.4004, 0.7593], ["H", "8b", 0.0403, 0.6763, 0.481], ["H", "8b", 0.061, 0.1219, 0.9731], ["H", "8b", 0.0796, 0.7693, 0.9396], ["H", "8b", 0.0758, 0.7143, 0.2824], ["H", "8b", 0.1707, 0.7865, 0.4607], ["H", "8b", 0.212, 0.2856, 0.4998], ["O", "4a", 0, 0, 0.3171], ["O", "8b", 0.009, 0.7485, 0.1669], ["N", "8b", 0.0453, 0.8125, 0.749], ["N", "8b", 0.0801, 0.7467, 0.4323], ["N", "8b", 0.0981, 0.3311, -0.0068], ["N", "8b", 0.1131, 0.6734, 0.3463]], "relaxed_in": "r²SCAN+rVV10", "starting_structure": "a measured one from the Crystallography Open Database"}, "ground_state": {"method": "r²SCAN+rVV10", "program": "dft", "energy_above_hull_meV_per_atom": 204, "band_gap_eV": 3.4, "magnetic_order": "none"}, "notes_on_the_results": {"notes": ["Spin–orbit coupling doesn't change the gap in r²SCAN on this structure, and so is taken not to change HSE06's.", "The remaining notes are on the crystal's structure and ground state.", "Its volume ends 7% smaller than in the measured structure from which it began. The calculation leaves out thermal and zero-point expansion."]}, "run_times": {"this_property": ["HSE06 single point with band energies (74 atoms, 2×2×2 k-mesh, bands at 2 k-points): 44 s on 16 vCPUs (Intel Xeon).", "r²SCAN single point, 2 runs (74 atoms): 10 s (16 k-points) and 27 s (4×4×4 k-mesh) on 16 vCPUs (Intel Xeon).", "r²SCAN single point with band energies, 2 runs (74 atoms, 16 k-points): 18 s (bands at 12 k-points) and 37 s (bands at 34 k-points) on 16 vCPUs (Intel Xeon).", "r²SCAN+SOC single point with band energies (74 atoms, 16 k-points, with a search for the band edges over many further k-points): 2.0 min on 16 vCPUs (Intel Xeon).", "Together these used 69 vCPU-minutes.", "Of these, the runs added for a study of the band edges with spin–orbit coupling (methods run: r²SCAN, r²SCAN+SOC) used 57 vCPU-minutes.", "A calculation may also rest on runs that weren't added for it."]}}